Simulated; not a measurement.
{"formula": "Na6ZnF8", "space_group": "Fm-3m", "property": "refractive index and optical absorption", "method": {"name": "r²SCAN by independent particles, moved to HSE06's gap, without excitons, local fields, phonons or spin–orbit coupling", "program": "dft", "known_error": "In our tests on 54 crystals with direct gaps over 1.2 eV, it missed the refractive index measured below the gap by 3% on average, while Abbe numbers were about a quarter too high, and absorption near the edge was often only half the measured."}, "notes": ["The onsets rest on HSE06's gap, which is too narrow in such halides, and leave out excitons, which lower a real edge and so take back part of that error. In our tests on five, that gap lay from 1.5 eV under the measured edge of absorption to 0.3 above it.", "The remaining notes are on the crystal's structure and ground state.", "The gap of a halide in r²SCAN is typically 25 to 35% too narrow, by our tests."], "structure": {"cell": {"a": 9.162}, "sites": [["Na", "24d", 0, 0.25, 0.25], ["Zn", "4a", 0, 0, 0], ["F", "8c", 0.25, 0.25, 0.25], ["F", "24e", 0.2223, 0, 0]], "relaxed_in": "r²SCAN", "starting_structure": "a calculated one, made by putting other elements into a structure from the Materials Project or the Crystallography Open Database and relaxing it with the learned potential PET-OMat"}, "values": {"refractive_index_at_long_wavelengths": 1.34, "electronic_permittivity": 1.8, "refractive_index_at_589_nm": 1.35, "abbe_number": 99, "onset_of_direct_absorption_at_1_per_μm_eV": 8.56, "onset_above_band_gap_eV": 1.16, "onset_of_direct_absorption_at_10_per_μm_eV": 8.89, "direct_absorption_at_589_nm_per_μm": 0, "efficiency_of_an_ideal_solar_cell_0.5_μm_thick_by_direct_absorption_percent": 0.0}, "ground_state": {"method": "r²SCAN", "program": "dft", "energy_above_hull_meV_per_atom": 2, "magnetic_order": "none"}, "notes_on_the_results": {"notes": ["Every transition is moved up by 1.65 eV, which makes the least direct gap 7.42 eV, as in HSE06. That is also its band gap, to within 0.02 eV.", "The transition across r²SCAN's least direct gap, at Γ, is forbidden or nearly so: its Kane energy 2|p|²/m is under 0.01 eV. The first transition at that point whose mean Kane energy is 1 eV or more lies 1.18 eV higher.", "Direct absorption that is under 1 per μm, but can still matter in a thick piece, begins at the least direct gap of 7.42 eV.", "Up to 14 eV, the mean ε₂, smoothed by 0.1 eV, has a peak of 0.92 at 10.4 eV."]}, "run_times": {"this_property": ["HSE06 single point with band energies (15 atoms, 3×3×3 k-mesh, bands at 3 k-points): 22 s on 16 vCPUs (Intel Xeon).", "r²SCAN single point with independent-particle optics (15 atoms, 5×5×5 k-mesh, 107 bands, k·p interpolation between the k-points): 33 s on 4 vCPUs (Intel Xeon).", "r²SCAN single point with independent-particle optics (15 atoms, 5×5×5 k-mesh, 1 k-point for the optics, 30 empty bands): 13 s on 4 vCPUs (Intel Xeon).", "Together these used 8.9 vCPU-minutes."]}}